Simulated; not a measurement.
{"formula": "CePO4", "space_group": "P6_222", "property": "lattice thermal conductivity", "of": {"temperature_K": 600}, "method": {"name": "the phonons' Boltzmann equation with three-phonon, four-phonon and isotope scattering but none by spins, and wave-like tunnelling between branches, on forces from r²SCAN+U", "program": "The DFT code, phono3py 4.13 and FourPhonon 1.3, with our own scripts for the force constants"}, "notes": ["The crystal is taken as perfectly ordered, and any mixing of its elements on one kind of site, as in a solid solution, would usually lower the conductivity, and greatly if their masses differ widely.", "The conductivity is a mean over directions, for the perfect lattice as it is at 0 K, whether or not that survives to this temperature.", "The force constants were fitted to the forces in 76 randomly displaced supercells, with Born charges found by perturbation theory with PBEsol+U, on the crystal as relaxed in that, with a U of 4 eV on Ce.", "The strongest bonds set the cubic forces' share, which says little of a loosely held atom.", "The carriers' medians are weighted by the heat that each mode carries, and that of the free path needn't be the product of the other two. These medians follow whichever modes still carry the heat, so more scattering can raise them.", "Branches are counted from the lowest at each wavevector.", "The phonons' mesh has 441 wavevectors, and a listed mode's share of the heat is that of all its equivalent wavevectors together. The modes nearest Γ also stand for the longer waves that the mesh misses, so their shares, and those of the lowest frequencies, depend on the mesh. The four-phonon rates are sampled at random, so the lifetime and share of a mode that is scattered mostly that way can be far off.", "Tunnelling between branches is in the conductivity, and is left out of the shares of the heat and of the medians.", "The heat capacity and the diffusivity too are the vibrations' alone.", "Wavevectors q are in the reciprocal axes of the conventional cell.", "The remaining notes are on the crystal's structure and ground state.", "A real form can lie above another if it is made at high pressure or temperature. DFT can also misrank two forms, as r²SCAN puts rutile above anatase, and hcp Co above bcc.", "In our tests on UO₂, CeO₂ and CeF₃, the gap in r²SCAN+U was about 1 to 3 eV too narrow (against the measured gaps in Chen and Kaltsoyannis, J. Phys. Chem. C 126, 11426, 2022; Lukens et al., Chemical Science, 2023; and Itoh et al., Journal of Luminescence, 2009).", "r²SCAN+U can choose the wrong magnetic order, or give one to a crystal that really has none."], "caution": "Some of these results are doubtful; see the notes after them.", "structure": {"cell": {"a": 7.167, "c": 6.445}, "sites": [["Ce", "3c", 0.5, 0, 0], ["P", "3d", 0.5, 0, 0.5], ["O", "12k", 0.1369, 0.4469, 0.3128]], "relaxed_in": "r²SCAN+U (U = 1 eV on Ce)", "starting_structure": "a calculated one from the Materials Project"}, "values": {"conductivity_W_per_m_K": 2.1, "conductivity_by_axis_W_per_m_K": {"a": 1.8, "b": 1.8, "c": 2.8}, "isotopically_pure_conductivity_W_per_m_K": 2.1, "conductivity_in_100_nm_grains_W_per_m_K": 1.8, "conductivity_by_axis_within_one_100_nm_grain_W_per_m_K": {"a": 1.5, "b": 1.5, "c": 2.4}, "frequency_below_which_heat_is_carried_in_100_nm_grains_cm-1": {"50%": 60, "90%": 292}, "percent_of_heat_by_the_lowest_three_branches_in_100_nm_grains": 57, "lattice_thermal_diffusivity_mm2_per_s": 0.94, "isochoric_heat_capacity_MJ_per_m3_K": 2.27, "heat_carriers": {"median_free_path_nm": 13, "median_speed_km_per_s": 2.9, "median_lifetime_ps": 3.8, "percent_of_heat_capacity_that_carries_half_the_heat": 1.1}, "frequency_below_which_heat_is_carried_cm-1": {"50%": 54, "90%": 196}, "percent_of_heat_by_frequency_cm-1": {"0 to 100": 78, "100 to 200": 12, "200 to 300": 2, "300 to 400": 1, "400 to 500": 1, "500 to 600": 2, "over 600": 4}, "percent_of_heat_by_branch": {"1": 26, "2": 29, "3": 6, "4": 16, "5": 1, "6": 1, "7 to 54": 20}, "modes_that_carry_the_most_heat": [{"branch": 2, "at": "q = (1/7, 0, 0)", "equivalent_wavevectors": 6, "frequency_cm-1": 23, "speed_km_per_s": 2.9, "lifetime_ps": 41, "percent_of_heat": 7.8}, {"branch": 4, "at": "q = (1/7, 0, 1/9)", "equivalent_wavevectors": 12, "frequency_cm-1": 58, "speed_km_per_s": 5.7, "lifetime_ps": 4.0, "percent_of_heat": 4.6}, {"branch": 4, "at": "q = (1/7, 0, 0)", "equivalent_wavevectors": 6, "frequency_cm-1": 47, "speed_km_per_s": 5.7, "lifetime_ps": 6.0, "percent_of_heat": 4.4}, {"branch": 2, "at": "q = (1/7, 0, 1/9)", "equivalent_wavevectors": 12, "frequency_cm-1": 37, "speed_km_per_s": 3.8, "lifetime_ps": 7.2, "percent_of_heat": 3.6}, {"branch": 1, "at": "q = (0, 0, 1/9)", "equivalent_wavevectors": 2, "frequency_cm-1": 17, "speed_km_per_s": 2.9, "lifetime_ps": 66, "percent_of_heat": 3.1}, {"branch": 1, "at": "q = (2/7, 1/7, 1/9)", "equivalent_wavevectors": 24, "frequency_cm-1": 47, "speed_km_per_s": 3.8, "lifetime_ps": 4.1, "percent_of_heat": 3.0}, {"branch": 2, "at": "q = (0, 0, 1/9)", "equivalent_wavevectors": 2, "frequency_cm-1": 17, "speed_km_per_s": 3.0, "lifetime_ps": 53, "percent_of_heat": 2.6}, {"branch": 1, "at": "q = (1/7, 0, 1/9)", "equivalent_wavevectors": 12, "frequency_cm-1": 26, "speed_km_per_s": 2.2, "lifetime_ps": 12, "percent_of_heat": 2.2}], "heat_capacity_weighted_anharmonic_linewidth_percent_of_frequency": 4.2, "that_linewidth_without_four_phonon_scattering_percent": 2.6, "cubic_forces_at_classical_thermal_displacements_percent_of_harmonic": 19, "four_phonon_percent_of_heat_carrying_phonons_scattering": 19, "tunnelling_percent_of_conductivity": 19}, "ground_state": {"method": "r²SCAN+U", "program": "dft", "energy_above_hull_meV_per_atom": 30, "magnetic_order": "ferrimagnetic", "kind_of_order_is_decided_in_this_method": false}, "notes_on_the_results": {"notes": ["The forces are those of the ferrimagnetic state that was calculated, at 0 K. Its spins or orbitals then have less symmetry than the crystal, so the fit averages the force constants over their domains, and misses the harmonic forces by 0.6%. Heat that the spins carry is left out, and so is their scattering of phonons. That scattering would lower the lattice's part, above all where the spins are disordered. In our test at 300 K, MnF₂, MnO and MnTe, and NiO and Fe₂O₃ with a U, came out at 0.7 to 1.4 times their measured conductivities, but Cr₂O₃ at 3.4 times.", "The conductivity would be 24% higher without four-phonon scattering, and unchanged in the relaxation-time approximation.", "Our own correction for the longest sound waves, which phono3py's mesh samples poorly, gives 10% of the conductivity.", "The grains' walls are taken to scatter every phonon. The conductivity in grains includes 0.40 W/(m K) of tunnelling, which was calculated again with the walls' scattering added to the modes' widths. The values by axis within one grain include tunnelling.", "Tunnelling isn't calculated again for the mean values without four-phonon scattering and with one isotope of each element, but is held at 0.40 W/(m K).", "By the fitted force constants, the lowest optical mode at Γ is 35 cm⁻¹, moving the atoms mostly perpendicular to c, with 40% of its kinetic energy on O, 39% on Ce and 21% on P; and the lowest mode of the waves that double the cell, at M, is 22 cm⁻¹, moving the atoms mostly perpendicular to c, with 53% of its kinetic energy on Ce, 31% on O and 16% on P. Under 40 cm⁻¹ the fit can be off by tens of cm⁻¹, and can hide a weak instability. A mode can be low because its atoms are heavy, so these shares needn't show which atom is held most loosely.", "At 600 K its phonons are strongly damped. Heat then also shifts their frequencies, which is left out, and can change the value by a third or more.", "A separate calculation of its harmonic spectrum, by frozen waves, found no imaginary mode at its own wavevectors.", "The remaining notes are on the crystal's structure and ground state.", "The crystal lies 30 meV per atom above another structure of this formula, a measured one (COD 9001648) in space group P2_1/c.", "The magnetic order is undecided, since the lowest states are too close to rank with confidence.", "The gap depends on the order: in r²SCAN+U and on the same k-points, another state, with opposed spins and no net moment, has a gap that is 0.08 eV wider."], "on_the_method": {"known_error": "In our test of r²SCAN near 300 K on 7 crystals with such strongly damped phonons, it was typically a factor of 1.4 from the measured value, and mostly too low. None of those was a metal or a magnet, or held hydrogen."}}, "run_times": {"this_property": ["Drawing of randomly displaced supercells: 3 s on 4 vCPUs (Intel Xeon).", "r²SCAN+U single point, 81 runs (spin-polarised): from 1.8 min (54 atoms, 2×2×2 k-mesh) to 28 min (90 atoms, 9 k-points) on 16 vCPUs, summing to 14 h.", "r²SCAN+U single point (90 atoms, 9 k-points, spin-polarised): 39 min on 32 vCPUs (Intel Xeon).", "r²SCAN+U single point, with its SCF unconverged (90 atoms, 9 k-points, spin-polarised): 34 min on 16 vCPUs (Intel Xeon).", "PBEsol+U single point, 5 runs (18 atoms, spin-polarised): from 42 s (3×3×3 k-mesh, light settings) to 6.2 min (4×4×4 k-mesh) on 4 vCPUs (Intel Xeon), summing to 13 min.", "PBEsol+U search for the lowest filling of the orbitals, 2 runs (18 atoms, spin-polarised, light settings): 18 s (8 k-points) and 2.1 min (12 k-points) on 4 vCPUs (Intel Xeon).", "PBEsol+U relaxation (18 atoms, 4×4×4 k-mesh, spin-polarised, 7 steps): 2.1 min on 16 vCPUs (Intel Xeon).", "PBEsol+U single point with band energies, 2 runs (18 atoms, 126 k-points, spin-polarised): 83 s (bands at 33 k-points) and 89 s (bands at 59 k-points) on 16 vCPUs (Intel Xeon).", "PBEsol+U DFPT permittivity and Born charges with their ground state (18 atoms, 36 k-points, spin-polarised): 3.9 min on 16 vCPUs (Intel Xeon).", "phono3py and FourPhonon, phonon Boltzmann transport with three-phonon scattering and randomly sampled four-phonon processes, after a fit of force constants to given forces (18 atoms, 441 three-phonon q-points): 2.8 min on 16 vCPUs (AMD EPYC).", "Together these used 250 vCPU-hours."]}}